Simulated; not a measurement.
{"formula": "Ta2NbRuPt2", "space_group": "Pmma", "property": "orbital make-up of the electronic states", "method": {"name": "r²SCAN, with Löwdin's projections of the states", "program": "our DFT code", "known_error": "In our tests on 61 crystals, our DFT code and VASP agreed within 0.05 eV on a centre and 1 point on a share nine times in ten, but another choice of orbitals often changes a share by 10 to 60% of itself, and typically moves a centre by 0.1 eV, or by 0.3 for an early metal's d and 0.7 for a metal's p."}, "notes": ["Our DFT code projects the states on free atoms' orbitals, made orthogonal by Löwdin's method, and our own script averages over energy, so counts and shares are approximate.", "A shell's centre is the mean energy of the middle 80% of its filled states, over all its element's atoms, and its marks are the means around their 10% and 90% points. Its count includes its share of the bonds, so a formally empty shell has one too.", "Energies are from the Fermi level, and states are counted down to −12 eV, or −17 for Ta 5d and Nb 4d. A shell may have gaps between its marks, so its centre is a mean and needn't be a level. Weight in a distant band can pull a mark far out, and the centre too.", "Densities of states are of both spins, and are converged to about 5%, except beside narrow peaks and in dips. Those at the Fermi level are averaged over about 0.1 eV, so beside a steep edge they take in its tail.", "The rest of the states lies in shells that aren't named, such as most elements' outer s, or in no orbital, as between the atoms. Most metals' empty p shells aren't projected on, so their neighbours' counts and shares take in part of that weight.", "These states are calculated without spin–orbit coupling, which would split Pt 5d and Ta 5d.", "The remaining notes are on the crystal's structure and ground state.", "r²SCAN can give a metal moments that are too large, or that the real one lacks, and can choose the wrong order."], "structure": {"cell": {"a": 13.854, "b": 2.84, "c": 4.927}, "sites": [["Ta", "4i", 0.0928, 0, 0.1932], ["Nb", "2e", 0.25, 0, 0.8065], ["Ru", "2f", 0.25, 0.5, 0.3192], ["Pt", "4j", 0.0785, 0.5, 0.6865]], "relaxed_in": "r²SCAN", "starting_structure": "a calculated one from the Open Quantum Materials Database"}, "values": {"filled_shells": {"Ta 5d": {"electrons_per_atom": 3.9, "centre_eV": -2.78, "lower_mark_eV": -5.9, "upper_mark_eV": -0.4}, "Nb 4d": {"electrons_per_atom": 4.2, "centre_eV": -2.43, "lower_mark_eV": -5.3, "upper_mark_eV": -0.4}, "Ru 4d": {"electrons_per_atom": 7.3, "centre_eV": -2.63, "lower_mark_eV": -4.7, "upper_mark_eV": -0.8}, "Pt 5d": {"electrons_per_atom": 8.8, "centre_eV": -4.27, "lower_mark_eV": -6.0, "upper_mark_eV": -2.1}}, "states_at_the_fermi_level_per_eV_per_atom": 0.68, "mean_states_per_eV_per_atom_in_ranges_from_the_fermi_level": {"−1.5 to 0 eV": 0.88, "−0.3 to 0 eV": 0.78, "0 to 0.3 eV": 0.65, "0 to 1.5 eV": 0.69}, "shares_at_the_fermi_level_percent": {"Ta 5d": 39, "Nb 4d": 19, "Ru 4d": 14, "Pt 5d": 13, "the rest": 14}, "states_at_the_fermi_level_per_eV_per_atom_of_its_element": {"Ta 5d": 0.81, "Nb 4d": 0.8, "Ru 4d": 0.58, "Pt 5d": 0.26}}, "ground_state": {"method": "r²SCAN", "program": "our DFT code", "energy_above_hull_meV_per_atom": 109, "magnetic_order": "antiferromagnetic"}, "notes_on_the_results": {"notes": ["Within 1.5 eV of the Fermi level the density of states, per eV and atom and averaged over about 0.1 eV, is highest (0.99) at −0.40 eV. Within 1.5 eV of the Fermi level it is lowest (0.62) at +0.80 eV."]}, "run_times": {"this_property": ["Our DFT code, r²SCAN single point with density of states (24 atoms, 144 k-points, 805-point k-mesh for the density of states, spin-polarised): 3.2 min on 16 vCPUs (Intel Xeon)."]}}